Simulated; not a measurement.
{"formula": "Pd4Au3Ga2", "space_group": "C2/m", "property": "relaxed structure and formation energy", "method": {"name": "r²SCAN", "program": "dft", "known_error": "On alloys and other crystals with few anions or none in our tests, it missed measured formation enthalpies by 0.05 eV per atom and volumes by 1.5% on average. Its competing phases and elements may have used any of our builds. Put on one zero, their energies agreed within 0.13 meV per atom in nine of ten, but about one magnetic run in fifty ended in another state."}, "notes": ["A learned potential took the relaxation's first steps, and DFT finished it. No distortion of lower symmetry was looked for, except any that an order of spins or orbitals brings, so the crystal may be unstable against one.", "The values with spin–orbit coupling rest on a further run, with no atom moved. All the others leave it out.", "The hull is built from a list of measured and predicted phases of these elements, in the same method. Most of those were relaxed by a learned potential and then loosely by DFT, which in a few left the potential's cell as it was.", "In our tests the cohesive energies of 22 transition metals missed by 0.4 eV per atom on average, and a compound carries its elements' errors in proportion.", "The states at the Fermi level are averaged over about 0.1 eV.", "A label such as Pd1 counts that element's sites, in the structure's order.", "The formation energy is relative to fcc Pd (ferromagnetic in r²SCAN, unlike the real metal; the moments lower that metal by about 10 meV per Pd atom), fcc Au and α-Ga.", "Our list of phases has no other structure of this formula, so none was compared."], "values": {"formation_energy_eV_per_atom": -0.351, "energy_above_hull_meV_per_atom": 79, "cohesive_energy_eV_per_atom": 3.94, "band_gap_eV": 0.0, "states_at_fermi_level_per_eV_per_atom": 0.28, "unenhanced_sommerfeld_coefficient_mJ_per_K2_per_mol_of_atoms": 0.66, "density_g_per_cm3": 13.47, "volume_Å3_per_atom": 15.83, "magnetic_order": "none", "formation_energy_with_spin_orbit_eV_per_atom": -0.353, "band_gap_with_spin_orbit_eV": 0.0, "states_at_fermi_level_with_spin_orbit_per_eV_per_atom": 0.28, "dimensions_of_bonding": 3, "is_polar": false, "nearest_neighbours_Å": {"Pd–Ga": 2.53, "Au–Au": 2.71, "Pd–Au": 2.71}, "neighbours": {"Pd1": "3 Ga (2 at 2.56 and 1 at 2.97 Å), 6 Au at 2.71 to 2.95 Å and 4 Pd (2 at 2.94, 1 at 3.27 and 1 at 3.29 Å)", "Pd2": "4 Ga (2 at 2.53, 1 at 2.94 and 1 at 3.00 Å), 4 Au (1 at 2.75, 2 at 2.79 and 1 at 2.81 Å) and 4 Pd at 2.94 Å", "Au1": "8 Pd (2 at 2.71, 2 at 2.75 and 4 at 2.79 Å) and 4 Ga at 2.92 Å [cuboctahedron]", "Au2": "3 Au (1 at 2.71 and 2 at 2.76 Å), 6 Pd (3 at 2.81, 1 at 2.84 and 2 at 2.95 Å) and 3 Ga (1 at 2.94 and 2 at 3.00 Å) [cuboctahedron]", "Ga": "7 Pd (4 at 2.53 to 2.56 and 3 at 2.94 to 3.00 Å) and 5 Au (2 at 2.92, 1 at 2.94 and 2 at 3.00 Å) [cuboctahedron]"}, "shortest_distances_of_other_pairs_Å": {"Ga–Ga": 3.88}, "lowest_mixture_of_other_formulas": [{"formula": "Pd2Ga", "space_group": "Pnma", "share_of_atoms": 0.667, "formation_energy_eV_per_atom": -0.645, "structure_is_from": "the Materials Project"}, {"formula": "Au", "share_of_atoms": 0.333}], "energy_above_that_mixture_meV_per_atom": 79}, "structure": {"cell": {"a": 8.57, "b": 3.881, "c": 8.678, "beta": 99.15}, "sites": [["Pd", "4i", 0.0181, 0, 0.3151], ["Pd", "4i", 0.3175, 0, 0.1198], ["Au", "2a", 0, 0, 0], ["Au", "4i", 0.3427, 0, 0.4469], ["Ga", "4i", 0.33, 0, 0.7834]], "relaxed_in": "r²SCAN", "before_relaxation": {"source": "a calculated one from the Alexandria database", "space_group": "C2/m", "cell": {"a": 8.774, "b": 3.881, "c": 8.764, "beta": 100.59}, "sites": [["Pd", "4i", 0.0177, 0, 0.3163], ["Pd", "4i", 0.3186, 0, 0.119], ["Au", "2a", 0, 0, 0], ["Au", "4i", 0.3425, 0, 0.4462], ["Ga", "4i", 0.3297, 0, 0.7838]]}}, "notes_on_the_results": {"notes": ["No lower state came from starting with parallel spins."]}, "run_times": {"relaxation_and_ground_state": ["The learned potential PET-MAD, first guess at the structure, which DFT may not use (9 atoms): 15 s on 4 vCPUs (AMD EPYC).", "r²SCAN single point, 2 runs (9 atoms): 16 s (72 k-points, spin-polarised) and 31 s (240 k-points, light settings) on 4 vCPUs (Intel Xeon).", "r²SCAN single point, 3 runs (9 atoms): from 14 s (240 k-points, spin-polarised, light settings) to 35 s (588 k-points) on 16 vCPUs (Intel Xeon), summing to 64 s.", "r²SCAN relaxation, 2 runs (9 atoms, 6 steps): 16 s (300 k-points) and 29 s (588 k-points) on 16 vCPUs (Intel Xeon).", "r²SCAN single point with band energies (9 atoms, 300 k-points, bands at 390 k-points): 24 s on 16 vCPUs (Intel Xeon).", "r²SCAN single point with density of states (9 atoms, 144 k-points, 1,152-point k-mesh for the density of states): 11 s on 16 vCPUs (AMD EPYC).", "r²SCAN+SOC single point with density of states (9 atoms, 144 k-points, 1,152-point k-mesh for the density of states): 33 s on 16 vCPUs (AMD EPYC).", "Together these used 51 vCPU-minutes."]}}